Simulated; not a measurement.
{"series": "Core levels of the products of the adsorption of BCl3 on Si(100)", "what_changes": "how the surface is ended", "about": "These values are gathered from the members' own records, and the series may have further members that aren't given here. A pair of members is compared in the methods that have both. The methods disagree on it if two put it in opposite orders, each by more than any stated margin, and it's otherwise too close to tell if one is within that margin. Signs are counted likewise. A percentage is null where the mean size is within the margin. Agreement between methods doesn't show that they're right.", "quantities": [{"quantity": "B 1s binding energy from the clean face's vacuum level, in eV", "methods_and_checks": ["Plane-wave PAW DFT in VASP 6.6.1, as the difference of total energies with and without a core hole, corrected on a surface for the hole's periodic images. Each functional takes the same structure, which r²SCAN+rVV10 in our DFT code relaxed, mostly from a learned potential's proposal. Each element's binding energies are tied to one measured line, so the functionals' agreement on their size shows little, and it's their changes between members that test them. The runs have a frozen core, and on our test molecules r²SCAN's 2p shifts of Al, Si, P and S were on average 6 to 7% larger than all-electron PySCF's, by up to 0.6 eV, and some metals' were off by as large a share or more. A small shift whose initial- and final-state parts nearly cancel can be off by a larger one. A member with unlike atoms of an element gives the sort that its note names. Unless the quantity names an element, that atom can be of another element from one member to the next, as the one that binds comes first. Outside metals each face has its own zero, its vacuum level, so a change of binding energy between faces includes that of their potentials, and spectra wouldn't show it as it stands. Members can differ in their site and coverage, and their own records have the known errors."], "members": [{"member": "bare Si(100), with buckled dimers (p(2×2))", "note": "1s of B in BCl2, bonded to 2 Cl, and to Si of the surface; its own record has a doubt; its sort is unchecked against measurements. Its energy was slow to settle, probably as electrons drifted into a level that the hole pulls down, so every functional's value may include some or all of that transfer.", "r²SCAN": 196.08, "HSE06": 196.21, "PBEsol": 196.21}, {"member": "Si(100)-(2×1), with one F on each dimer atom", "note": "1s of B in BCl2, bonded to 2 Cl, and to F of the surface; its own record has a doubt; its sort is unchecked against measurements. Its energy was slow to settle, probably as electrons drifted into a level that the hole pulls down, so every functional's value may include some or all of that transfer. Its values, but for PBEsol's, are from a second start, which stops sooner, with less transfer of electrons, and where a transfer is real the first may be the better.", "HSE06": 199.93, "PBEsol": 199.81}, {"member": "Si(100)-(2×1), with one OH and one H on each dimer, and every OH on the same side of the row", "note": "1s of B in BCl2, bonded to 2 Cl, and to O of the surface; its sort is unchecked against measurements", "r²SCAN": 197.49, "HSE06": 197.47, "PBEsol": 197.46}]}, {"quantity": "shift from free BCl3's B bonded to 3 Cl, in eV", "methods_and_checks": ["Plane-wave PAW DFT in VASP 6.6.1, as the difference of total energies with and without a core hole, corrected on a surface for the hole's periodic images. Each functional takes the same structure, which r²SCAN+rVV10 in our DFT code relaxed, mostly from a learned potential's proposal. Each element's binding energies are tied to one measured line, so the functionals' agreement on their size shows little, and it's their changes between members that test them. The runs have a frozen core, and on our test molecules r²SCAN's 2p shifts of Al, Si, P and S were on average 6 to 7% larger than all-electron PySCF's, by up to 0.6 eV, and some metals' were off by as large a share or more. A small shift whose initial- and final-state parts nearly cancel can be off by a larger one. A member with unlike atoms of an element gives the sort that its note names. Unless the quantity names an element, that atom can be of another element from one member to the next, as the one that binds comes first. Outside metals each face has its own zero, its vacuum level, so a change of binding energy between faces includes that of their potentials, and spectra wouldn't show it as it stands. Members can differ in their site and coverage, and their own records have the known errors."], "members": [{"member": "bare Si(100), with buckled dimers (p(2×2))", "note": "1s of B in BCl2, bonded to 2 Cl, and to Si of the surface; counted from free BCl3's B bonded to 3 Cl; its own record has a doubt; its sort is unchecked against measurements. Its energy was slow to settle, probably as electrons drifted into a level that the hole pulls down, so every functional's value may include some or all of that transfer.", "r²SCAN": -3.9, "HSE06": -3.77, "PBEsol": -3.77}, {"member": "Si(100)-(2×1), with one F on each dimer atom", "note": "1s of B in BCl2, bonded to 2 Cl, and to F of the surface; counted from free BCl3's B bonded to 3 Cl; its own record has a doubt; its sort is unchecked against measurements. Its energy was slow to settle, probably as electrons drifted into a level that the hole pulls down, so every functional's value may include some or all of that transfer. Its values, but for PBEsol's, are from a second start, which stops sooner, with less transfer of electrons, and where a transfer is real the first may be the better.", "HSE06": -0.05, "PBEsol": -0.17}, {"member": "Si(100)-(2×1), with one OH and one H on each dimer, and every OH on the same side of the row", "note": "1s of B in BCl2, bonded to 2 Cl, and to O of the surface; counted from free BCl3's B bonded to 3 Cl; its sort is unchecked against measurements", "r²SCAN": -2.49, "HSE06": -2.51, "PBEsol": -2.52}]}, {"quantity": "Cl 2p3/2 binding energy from the clean face's vacuum level, in eV", "methods_and_checks": ["Plane-wave PAW DFT in VASP 6.6.1, as the difference of total energies with and without a core hole, corrected on a surface for the hole's periodic images. Each functional takes the same structure, which r²SCAN+rVV10 in our DFT code relaxed, mostly from a learned potential's proposal. Each element's binding energies are tied to one measured line, so the functionals' agreement on their size shows little, and it's their changes between members that test them. The runs have a frozen core, and on our test molecules r²SCAN's 2p shifts of Al, Si, P and S were on average 6 to 7% larger than all-electron PySCF's, by up to 0.6 eV, and some metals' were off by as large a share or more. A small shift whose initial- and final-state parts nearly cancel can be off by a larger one. A member with unlike atoms of an element gives the sort that its note names. Unless the quantity names an element, that atom can be of another element from one member to the next, as the one that binds comes first. Outside metals each face has its own zero, its vacuum level, so a change of binding energy between faces includes that of their potentials, and spectra wouldn't show it as it stands. Members can differ in their site and coverage, and their own records have the known errors."], "members": [{"member": "bare Si(100), with buckled dimers (p(2×2))", "note": "2p3/2 of Cl, bonded to Si of the surface; its sort is unchecked against measurements", "r²SCAN": 204.02, "HSE06": 203.96, "PBEsol": 203.96}, {"member": "Si(100)-(2×1), with one F on each dimer atom", "note": "2p3/2 of Cl, bonded to Si of the surface; its sort is unchecked against measurements", "r²SCAN": 205.17, "HSE06": 205.2, "PBEsol": 205.1}, {"member": "Si(100)-(2×1), with one OH and one H on each dimer, and every OH on the same side of the row", "note": "2p3/2 of Cl, bonded to Si of the surface; its sort is unchecked against measurements", "r²SCAN": 203.62, "HSE06": 203.61, "PBEsol": 203.56}], "agreement": {"margin": 0.1, "all methods": {"on_each_member's_sign": {"agree": 3, "disagree": 0}, "on_each_pair's_order": {"agree": 3, "disagree": 0}}, "HSE06 against r²SCAN": {"on_each_member's_sign": {"agree": 3, "disagree": 0}, "on_each_pair's_order": {"agree": 3, "disagree": 0}, "mean_difference": -0.0133, "mean_absolute_difference_as_percent_of_the_mean_size": 0.0, "mean_absolute_difference_in_changes_between_members_as_percent_of_their_mean_size": 5.8}, "PBEsol against r²SCAN": {"on_each_member's_sign": {"agree": 3, "disagree": 0}, "on_each_pair's_order": {"agree": 3, "disagree": 0}, "mean_difference": -0.0633, "mean_absolute_difference_as_percent_of_the_mean_size": 0.0, "mean_absolute_difference_in_changes_between_members_as_percent_of_their_mean_size": 0.6}}}, {"quantity": "shift from free BCl3's Cl bonded to B, in eV", "methods_and_checks": ["Plane-wave PAW DFT in VASP 6.6.1, as the difference of total energies with and without a core hole, corrected on a surface for the hole's periodic images. Each functional takes the same structure, which r²SCAN+rVV10 in our DFT code relaxed, mostly from a learned potential's proposal. Each element's binding energies are tied to one measured line, so the functionals' agreement on their size shows little, and it's their changes between members that test them. The runs have a frozen core, and on our test molecules r²SCAN's 2p shifts of Al, Si, P and S were on average 6 to 7% larger than all-electron PySCF's, by up to 0.6 eV, and some metals' were off by as large a share or more. A small shift whose initial- and final-state parts nearly cancel can be off by a larger one. A member with unlike atoms of an element gives the sort that its note names. Unless the quantity names an element, that atom can be of another element from one member to the next, as the one that binds comes first. Outside metals each face has its own zero, its vacuum level, so a change of binding energy between faces includes that of their potentials, and spectra wouldn't show it as it stands. Members can differ in their site and coverage, and their own records have the known errors."], "members": [{"member": "bare Si(100), with buckled dimers (p(2×2))", "note": "2p3/2 of Cl, bonded to Si of the surface; counted from free BCl3's Cl bonded to B; its sort is unchecked against measurements", "r²SCAN": -2.86, "HSE06": -2.93, "PBEsol": -2.91}, {"member": "Si(100)-(2×1), with one F on each dimer atom", "note": "2p3/2 of Cl, bonded to Si of the surface; counted from free BCl3's Cl bonded to B; its sort is unchecked against measurements", "r²SCAN": -1.71, "HSE06": -1.7, "PBEsol": -1.77}, {"member": "Si(100)-(2×1), with one OH and one H on each dimer, and every OH on the same side of the row", "note": "2p3/2 of Cl, bonded to Si of the surface; counted from free BCl3's Cl bonded to B; its sort is unchecked against measurements", "r²SCAN": -3.26, "HSE06": -3.28, "PBEsol": -3.3}], "agreement": {"margin": 0.1, "all methods": {"on_each_member's_sign": {"agree": 3, "disagree": 0}, "on_each_pair's_order": {"agree": 3, "disagree": 0}}, "HSE06 against r²SCAN": {"on_each_member's_sign": {"agree": 3, "disagree": 0}, "on_each_pair's_order": {"agree": 3, "disagree": 0}, "mean_difference": -0.0267, "mean_absolute_difference_as_percent_of_the_mean_size": 1.3, "mean_absolute_difference_in_changes_between_members_as_percent_of_their_mean_size": 5.2}, "PBEsol against r²SCAN": {"on_each_member's_sign": {"agree": 3, "disagree": 0}, "on_each_pair's_order": {"agree": 3, "disagree": 0}, "mean_difference": -0.05, "mean_absolute_difference_as_percent_of_the_mean_size": 1.9, "mean_absolute_difference_in_changes_between_members_as_percent_of_their_mean_size": 1.3}}}, {"quantity": "shift from the substrate's own line, of a surface atom that the species has changed, in eV", "methods_and_checks": ["Plane-wave PAW DFT in VASP 6.6.1, as the difference of total energies with and without a core hole, corrected on a surface for the hole's periodic images. Each functional takes the same structure, which r²SCAN+rVV10 in our DFT code relaxed, mostly from a learned potential's proposal. Each element's binding energies are tied to one measured line, so the functionals' agreement on their size shows little, and it's their changes between members that test them. The runs have a frozen core, and on our test molecules r²SCAN's 2p shifts of Al, Si, P and S were on average 6 to 7% larger than all-electron PySCF's, by up to 0.6 eV, and some metals' were off by as large a share or more. A small shift whose initial- and final-state parts nearly cancel can be off by a larger one. A member with unlike atoms of an element gives the sort that its note names. Unless the quantity names an element, that atom can be of another element from one member to the next, as the one that binds comes first. Outside metals each face has its own zero, its vacuum level, so a change of binding energy between faces includes that of their potentials, and spectra wouldn't show it as it stands. Members can differ in their site and coverage, and their own records have the known errors."], "members": [{"member": "bare Si(100), with buckled dimers (p(2×2))", "note": "2p3/2 of surface Si bonded to 3 Si, and to B of the species; its sort is unchecked against measurements", "r²SCAN": 0.12, "HSE06": 0.15, "PBEsol": 0.1}, {"member": "Si(100)-(2×1), with one F on each dimer atom", "note": "2p3/2 of surface Si bonded to 3 Si, and to Cl of the species; its sort is unchecked against measurements", "r²SCAN": 0.87, "HSE06": 0.86, "PBEsol": 0.78}, {"member": "Si(100)-(2×1), with one OH and one H on each dimer, and every OH on the same side of the row", "note": "2p3/2 of surface Si bonded to 3 Si, and to Cl of the species; its sort is unchecked against measurements", "r²SCAN": 1.07, "HSE06": 1.08, "PBEsol": 0.97}], "agreement": {"margin": 0.1, "all methods": {"on_each_member's_sign": {"agree": 2, "disagree": 0, "too_close_to_tell": 1}, "on_each_pair's_order": {"agree": 3, "disagree": 0}}, "HSE06 against r²SCAN": {"on_each_member's_sign": {"agree": 3, "disagree": 0}, "on_each_pair's_order": {"agree": 3, "disagree": 0}, "mean_difference": 0.01, "mean_absolute_difference_as_percent_of_the_mean_size": 2.4, "mean_absolute_difference_in_changes_between_members_as_percent_of_their_mean_size": 4.2}, "PBEsol against r²SCAN": {"on_each_member's_sign": {"agree": 2, "disagree": 0, "too_close_to_tell": 1}, "on_each_pair's_order": {"agree": 3, "disagree": 0}, "mean_difference": -0.07, "mean_absolute_difference_as_percent_of_the_mean_size": 10.2, "mean_absolute_difference_in_changes_between_members_as_percent_of_their_mean_size": 8.4}}}]}